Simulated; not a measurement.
{"formula": "CsLiPb2Cl6", "space_group": "P1", "property": "band gap", "method": {"name": "HSE06, without phonons or spin–orbit coupling, but for the values that name the coupling", "program": "dft", "known_error": "In our tests on 56 compounds of Tl, Pb or Bi, HSE06 without spin–orbit coupling missed the measured gap by 0.5 eV on average, and was usually too wide."}, "notes": ["HSE06's band edges were sought on its k-mesh, at points where the ground state's bands lie at or near their edges, and where its own levels pointed to a narrower gap. So a place that symmetry doesn't fix is usually taken from those bands, and is only rough.", "The change that spin–orbit coupling makes to the gap is from HSE06 made self-consistent with it.", "If this is a halide perovskite, its gap with the coupling is far too narrow: in our tests by 0.5 eV with germanium, and in static cubic cells by 1.1 to 2.1 with tin and 1.5 with lead.", "Coordinates of k are in the reciprocal axes of the conventional cell."], "caution": "The crystal's structure or ground state is in some doubt; see the notes after the results.", "values": {"band_gap_eV": 3.74, "gap_type": "indirect", "valence_top_at": "Γ", "conduction_bottom_at": "near k = (0.04, 0.39, 0.5)", "least_direct_gap_eV": 3.93, "least_direct_gap_at": "near k = (0.02, 0.02, −0.06)", "band_gap_with_spin_orbit_eV": 2.79, "least_direct_gap_with_spin_orbit_eV": 2.85}, "structure": {"cell": {"a": 7.3, "b": 7.206, "c": 7.613, "alpha": 66.35, "beta": 64.82, "gamma": 60.65}, "sites": [["Cs", "1a", 0, 0, 0], ["Li", "1a", 0.4723, 0.6359, 0.3465], ["Pb", "1a", 0.1898, 0.2618, 0.3012], ["Pb", "1a", 0.7173, 0.743, 0.7538], ["Cl", "1a", 0.0837, 0.8686, 0.4722], ["Cl", "1a", 0.4082, 0.1292, 0.5894], ["Cl", "1a", 0.471, 0.5033, 0.1008], ["Cl", "1a", 0.5318, 0.9566, 0.0836], ["Cl", "1a", 0.7317, 0.4908, 0.534], ["Cl", "1a", 1.0426, 0.4798, 0.9607]], "relaxed_in": "r²SCAN+rVV10", "starting_structure": "a calculated one from the Alexandria database"}, "ground_state": {"method": "r²SCAN+rVV10", "program": "dft", "energy_above_hull_meV_per_atom": 88, "band_gap_eV": 3.28, "band_gap_with_spin_orbit_eV": 2.36, "magnetic_order": "none"}, "notes_on_the_results": {"notes": ["The remaining notes are on the crystal's structure and ground state.", "The crystal's relaxation moved far from the starting structure."]}, "run_times": {"this_property": ["HSE06 single point with band energies, 2 runs (10 atoms): 9 s (12 k-points, bands at 3 k-points) and 30 s (3×3×3 k-mesh, bands at 7 k-points) on 16 vCPUs (Intel Xeon).", "HSE06+SOC single point with band energies (10 atoms, 12 k-points, bands at 3 k-points): 87 s on 16 vCPUs (Intel Xeon).", "Together these used 34 vCPU-minutes."]}}